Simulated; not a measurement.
{"formula": "MgScInSe3", "space_group": "Cmcm", "property": "electronic permittivity and Born charges", "method": {"name": "HSE06 perturbation theory, with the ions held, on the structure from r²SCAN+rVV10", "program": "dft", "known_error": "In our tests of HSE06 on 19 crystals without moments, the electronic permittivity was typically 2% from the measured one, and at worst 35% too low."}, "notes": ["The indices and the reflectance, at normal incidence, hold well below the gap and above the vibrations, and the polarisability is by Clausius and Mossotti's relation. A single permittivity is a mean over directions, and the single index and the reflectance follow from the mean electronic permittivity. The principal indices are listed lowest first, and the birefringence is their spread.", "Tensors have x along a and y in the plane of a and b, and a Born tensor is that of the atom at its site's listed position, with a row for each direction of the field. An element's sites are numbered in the structure's order.", "The remaining notes are on the crystal's structure and ground state.", "The gap in r²SCAN+rVV10 is typically 20 to 30% too narrow, by our tests."], "caution": "Some of these results are doubtful; see the notes after them.", "structure": {"cell": {"a": 3.976, "b": 14.07, "c": 10.721}, "sites": [["Mg", "4c", 0, 0.4353, 0.25], ["Sc", "4a", 0, 0, 0], ["In", "4c", 0, 0.7221, 0.25], ["Se", "4c", 0, 0.0531, 0.25], ["Se", "8f", 0, 0.369, 0.0343]], "relaxed_in": "r²SCAN+rVV10", "starting_structure": "a calculated one from the Open Quantum Materials Database"}, "values": {"electronic_permittivity": 8.03, "refractive_index": 2.83, "principal_refractive_indices": [2.814, 2.827, 2.861], "birefringence": 0.046, "reflectance_below_the_gap": 0.229, "electronic_polarisability_Å3_per_formula_unit": 25.1, "electronic_permittivity_tensor": [[7.92, 0, 0], [0, 8.18, 0], [0, 0, 7.99]], "born_charges_e": [{"site": "Mg", "mean": 2.07, "tensor": [[2.0, 0, 0], [0, 2.06, 0], [0, 0, 2.16]]}, {"site": "Sc", "mean": 3.75, "tensor": [[4.57, 0, 0], [0, 2.89, 0.67], [0, 0, 3.78]]}, {"site": "In", "mean": 2.37, "tensor": [[1.95, 0, 0], [0, 2.52, 0], [0, 0, 2.65]]}, {"site": "Se1", "mean": -2.79, "tensor": [[-2.47, 0, 0], [0, -2.55, 0], [0, 0, -3.35]]}, {"site": "Se2", "mean": -2.7, "tensor": [[-3.03, 0, 0], [0, -2.46, 0.22], [0, 0.32, -2.62]]}]}, "ground_state": {"method": "r²SCAN+rVV10", "program": "dft", "energy_above_hull_meV_per_atom": 120, "magnetic_order": "none"}, "notes_on_the_results": {"notes": ["Those differ slightly, which adds to the error of any difference between the runs, and can by itself fail a check.", "The field's first k-mesh was too coarse, so HSE06's response is from a finer one.", "Light that passes straight through the layers has indices of 2.814 and 2.827, which differ by 0.013.", "Where the gap without exact exchange is narrow or closed, as it is here, HSE06's electronic permittivity can be far off.", "The structure's stability wasn't tested in HSE06. In r²SCAN+rVV10 a vibration at Γ is imaginary, at 38i cm⁻¹."]}, "run_times": {"this_property": ["HSE06 single point (12 atoms, 20 k-points): 27 s on 16 vCPUs (Intel Xeon).", "HSE06 DFPT permittivity and Born charges with their ground state (12 atoms, 20 k-points): 15 min on 16 vCPUs (Intel Xeon).", "r²SCAN DFPT permittivity and Born charges with their ground state (12 atoms, 20 k-points): 6.5 min on 4 vCPUs (Intel Xeon).", "r²SCAN DFPT permittivity and Born charges with their ground state (12 atoms, 81 k-points, further k-points of its own for the field's response): 48 s on 16 vCPUs (Intel Xeon).", "HSE06 DFPT permittivity and Born charges with their ground state (12 atoms, 81 k-points, further k-points of its own for the field's response): 5.4 min on 32 vCPUs (Intel Xeon).", "Together these used 7.7 vCPU-hours."]}}